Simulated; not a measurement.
{"formula": "Cs(H3PO4)(H2PO4)", "space_group": "P2_1/c", "property": "orbital make-up of the electronic states", "method": {"name": "r²SCAN, with Löwdin's projections of the states", "program": "our DFT code", "known_error": "In our tests on 61 crystals, our DFT code and VASP agreed within 0.05 eV on a centre and 1 point on a share nine times in ten, but another choice of orbitals often changes a share by 10 to 60% of itself, and typically moves a centre by 0.1 eV, or by 0.3 for an early metal's d and 0.7 for a metal's p."}, "notes": ["Our DFT code projects the states on free atoms' orbitals, made orthogonal by Löwdin's method, and our own script averages over energy, so counts and shares are approximate.", "A shell's centre is the mean energy of the middle 80% of its filled states, over all its element's atoms, and its marks are the means around their 10% and 90% points. Its count includes its share of the bonds, so a formally empty shell has one too.", "What a shell has below the lowest energy that is counted, as in the 2s bands of N, O and F, is left out, so its count can be short.", "Energies are from the valence-band top, and states are counted down to −12 eV, or −17 for Cs 5p. A shell may have gaps between its marks, so its centre is a mean and needn't be a level. Weight in a distant band can pull a mark far out, and the centre too.", "The shares of the highest filled and the lowest empty state are means over any states that are degenerate with them. Those within 0.3 eV can differ, since a flatter band nearby can outweigh that state.", "The empty d shell of Cs isn't projected on, so the other atoms' shares take in part of that weight.", "These states are calculated without spin–orbit coupling, which would split Cs 5p.", "The remaining notes are on the crystal's structure and ground state.", "The gap in r²SCAN is typically 20 to 30% too narrow, by our tests."], "caution": "Some of these results are doubtful; see the notes after them.", "values": {"filled_shells": {"Cs 5p": {"electrons_per_atom": 6.0, "centre_eV": -5.43, "lower_mark_eV": -5.7, "upper_mark_eV": -4.5}, "H 1s": {"electrons_per_atom": 0.4, "centre_eV": -7.28, "lower_mark_eV": -9.1, "upper_mark_eV": -3.8}, "P 3p": {"electrons_per_atom": 1.1, "centre_eV": -5.13, "lower_mark_eV": -7.6, "upper_mark_eV": -2.4}, "O 2p": {"electrons_per_atom": 5.0, "centre_eV": -2.77, "lower_mark_eV": -7.4, "upper_mark_eV": -0.4}}, "shares_within_0.3_eV_of_the_valence_band_top_percent": {"O 2p": 98, "the rest": 2}, "shares_within_0.3_eV_of_the_conduction_band_bottom_percent": {"H 1s": 12, "O 2p": 3, "the rest": 85}, "shares_of_the_highest_filled_state_percent": {"O 2p": 98, "the rest": 1}, "shares_of_the_lowest_empty_state_percent": {"H 1s": 11, "O 2p": 1, "the rest": 87}}, "structure": {"cell": {"a": 10.891, "b": 7.775, "c": 9.516, "beta": 96.22}, "sites": [["Cs", "4e", 0.2332, 0.1794, 0.0516], ["H", "4e", 0.0593, 0.5109, 0.84], ["H", "4e", 0.0968, 0.7335, 0.5241], ["H", "4e", 0.2637, 0.5511, 0.2044], ["H", "4e", 0.4244, 0.703, 0.464], ["H", "4e", 0.4299, 0.5134, 0.8288], ["P", "4e", 0.0722, 0.6875, 0.2409], ["P", "4e", 0.4396, 0.6975, 0.1791], ["O", "4e", 0.0592, 0.1172, 0.3172], ["O", "4e", 0.0609, 0.7026, 0.8702], ["O", "4e", 0.1127, 0.6877, 0.6239], ["O", "4e", 0.1611, 0.5376, 0.2664], ["O", "4e", 0.3472, 0.5489, 0.1501], ["O", "4e", 0.4214, 0.6592, 0.5639], ["O", "4e", 0.4322, 0.7143, 0.8188], ["O", "4e", 0.4301, 0.1167, 0.3344]], "relaxed_in": "r²SCAN", "starting_structure": "a calculated one from the Materials Cloud three-dimensional crystals database, as copied in the data set Massive Atomic Diversity"}, "ground_state": {"method": "r²SCAN", "program": "our DFT code", "energy_above_hull_meV_per_atom": 0, "magnetic_order": "none"}, "notes_on_the_results": {"notes": ["The highest energy at which Cs 5p holds most of the states is −5.26 eV, with no empty range between that and the next filled states.", "The rest of the states lies in shells that aren't named, such as most elements' outer s, or in no orbital, as between the atoms. At the conduction-band bottom it is so large that the named shells are a poor description. Most metals' empty p shells aren't projected on, so their neighbours' counts and shares take in part of that weight.", "The remaining notes are on the crystal's structure and ground state.", "Learned potentials relaxed some other structures of this formula and put them higher, and DFT didn't calculate them, so one may still be lower."]}, "run_times": {"this_property": ["Our DFT code, r²SCAN single point with density of states (64 atoms, 36 k-points, 210-point k-mesh for the density of states): 2.3 min on 16 vCPUs (AMD EPYC)."]}}